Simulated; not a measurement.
{"formula": "Ag", "space_group": "Fm-3m", "property": "the elastic constants, and the bulk, shear and Young's moduli", "method": {"name": "small strains, starting from the crystal as relaxed in PBE+D3", "program": "our DFT code", "run_in": "PBE+D3", "as_run": ["Our DFT code strained the relaxed crystal, in PBE+D3."], "in_general": "The cell is strained slightly along each independent direction, its atoms are relaxed, and the elastic constants are read from the stresses, in the ground state's own method and magnetic order. The moduli are Hill's means for a dense polycrystal at 0 K. They say how a perfect crystal gives at first, and nothing of when it yields or breaks. Our DFT code, VASP or ABINIT gives the forces and stresses, and our own scripts fit the constants to them. Outside our DFT code they also relax the atoms, and they correct VASP's stress for its cutoff."}, "notes": ["Our DFT code strained the relaxed crystal, in PBE+D3."], "values": {"bulk_modulus_in_GPa": 112, "shear_modulus_in_GPa": 35, "Young's_modulus_in_GPa": 95}, "structure": {"cell": {"a": 4.073}, "sites": [["Ag", "4a", 0, 0, 0]], "relaxed_in": "PBE+D3", "starting_structure": "a measured one from the Crystallography Open Database"}, "notes_on_the_results": {"notes": ["Elastic constants in GPa (atoms relaxed under strains of about 2%): C₁₁ = 136, C₁₂ = 99.3, C₄₄ = 53.7.", "A polycrystal, by Hill's mean: bulk modulus 112 GPa, shear modulus 35.1 GPa, Young's modulus 95.3 GPa, Poisson's ratio 0.36."]}, "run_times": {"this_calculation": ["Our DFT code, PBE+D3 relaxation in a fixed cell for the elastic constants, 2 runs (1 atom, 28×28×28 k-mesh, 1 step): 7 s each on 4 vCPUs (AMD EPYC)."]}}